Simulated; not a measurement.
{"formula": "GeI2", "space_group": "P6_3mc", "property": "refractive index and optical absorption", "method": {"name": "r²SCAN+rVV10 by independent particles, moved to HSE06's gap, without excitons, local fields, phonons or spin–orbit coupling", "program": "dft", "known_error": "In our tests on 54 crystals with direct gaps over 1.2 eV, it missed the refractive index measured below the gap by 3% on average, while Abbe numbers were about a quarter too high, and absorption near the edge was often only half the measured."}, "notes": ["Local fields would lower the index and the absorption most for light polarised perpendicular to its layers. In our tests on four layered semiconductors, that index less the one within the layers was 0.2 to 0.6 too high, so a large birefringence may be half the real one, and a small one many times too small or of the wrong sign. If p, d or f levels of I form a band edge, spin–orbit coupling mixes them, which can brighten a weak or forbidden transition, though not one that parity forbids, and can shrink the spread between polarisations.", "The onsets share the error of HSE06's gap. In our tests on 31 oxides and halides of Zn, Cd, Ga, In, Ge, Sn or Sb, HSE06's gap was nearly always narrower than the measured one, by 0.55 eV on average.", "The remaining notes are on the crystal's structure and ground state.", "The gap of a halide in r²SCAN+rVV10 is typically 25 to 35% too narrow, by our tests.", "With spin–orbit coupling a gap in r²SCAN+rVV10 is usually too narrow, so it needn't be nearer the real one than the gap without."], "caution": "Some of these results are doubtful; see the notes after them.", "values": {"refractive_index_at_long_wavelengths": 2.78, "electronic_permittivity": 7.75, "refractive_index_at_589_nm": 3.1, "refractive_index_at_589_nm_by_polarisation": {"across c": 3.18, "along c": 2.95}, "birefringence_at_long_wavelengths": 0.134, "birefringence_at_589_nm": 0.223, "abbe_number": null, "onset_of_direct_absorption_at_1_per_μm_eV": 2.82, "onset_above_band_gap_eV": 0.23, "onset_of_direct_absorption_at_10_per_μm_eV": 3.06, "direct_absorption_at_589_nm_per_μm": 0, "efficiency_of_an_ideal_solar_cell_0.5_μm_thick_by_direct_absorption_percent": 7.4}, "structure": {"cell": {"a": 4.22, "c": 13.831}, "sites": [["Ge", "2b", "1/3", "2/3", 0], ["I", "2a", 0, 0, 0.1265], ["I", "2b", "1/3", "2/3", 0.3735]], "relaxed_in": "r²SCAN+rVV10", "starting_structure": "a calculated one from the Materials Cloud three-dimensional crystals database, as copied in the data set Massive Atomic Diversity"}, "ground_state": {"method": "r²SCAN+rVV10", "program": "dft", "energy_above_hull_meV_per_atom": 0, "magnetic_order": "none"}, "notes_on_the_results": {"notes": ["Every transition is moved up by 0.40 eV, which makes the least direct gap 2.62 eV, as in HSE06. The band gap in HSE06 is 2.59 eV, and without phonons nothing is absorbed between the two.", "The transition across r²SCAN+rVV10's least direct gap, at Γ, is weak: its Kane energy 2|p|²/m is 0.82 eV, as a mean over polarisations (0.00 across c and 2.5 along c). The first transition at that point whose mean Kane energy is 1 eV or more lies 0.47 eV higher.", "Some polarisation reaches 1 per μm at 2.66 eV, and at 2.91 eV all of them do, a spread of 0.25 eV. By axis, it is first reached at 2.91 eV across c and 2.66 eV along c.", "Up to 10 eV, the mean ε₂, smoothed, has peaks of 20 at 4.3 eV and 5.5 at 8.7 eV.", "The mean index rises by 0.3337 from 656 to 486 nm, for an Abbe number of 6.3, which doesn't count, since the crystal absorbs at or near those wavelengths.", "Sunlight (AM1.5G) offers 5.2 mA/cm² above the band gap of 2.59 eV, of which a film 500 nm thick on a mirror, with no reflection at its front, absorbs 3.5. With only the radiative loss of a perfect absorber with that gap, a film's efficiency would be 7.4%.", "Spin–orbit coupling, which is left out, narrows the least direct gap by 0.19 eV, and may move the onsets by as much."]}, "run_times": {"this_property": ["HSE06 single point with band energies (6 atoms, 72 k-points, bands at 1 k-point): 35 s on 16 vCPUs (AMD EPYC).", "r²SCAN+rVV10 single point with independent-particle optics, 2 runs (6 atoms, 98 k-points): 24 s (1 k-point for the optics, 13 empty bands) and 2.7 min (37 empty bands) on 4 vCPUs (AMD EPYC).", "Together these used 22 vCPU-minutes."]}}